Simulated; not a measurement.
{"material": "amorphous SiO₂/largely crystalline HfO₂ with an oxide layer of 50% Nb and 50% Sc", "family": "dipole layers between amorphous silica and largely crystalline hafnia", "design": {"dopant": "Sc", "codopant": "Nb", "share": 50}, "added_cations_1e14_per_cm2": {"Nb": 3.63, "Sc": 3.63}, "method": "Learned potentials made this structure. NEP89 quenched the two films, and PET-MAD relaxed them, and then, with every mass set to 25 u, melted the middle of the stack at 5000 K, held it at 3200 K for 4.5 ps, cooled it to 1400 K in 9 ps and then to 100 K, and relaxed it. r²SCAN at 500 eV (PAW, Γ point, dipole correction) then relaxed it for up to 12 steps, towards 0.12 eV/Å. Atoms tagged 0 stayed where the potentials put them, and those tagged 2 moved as one body. The undoped stacks' and crystalline oxides' values were calculated beforehand in the DFT code, with the same PAW files. A threshold shift is the vacuum step of a blank, which is the same stack with a layer of HfO₂, less this stack's.", "check_against_measurements": "This method missed its check: for six elements, differences between mean shifts were 0.32 V off, where 0.25 was allowed and predicting no change gives 0.44. That supports a large change's direction, and not its size. The other quantities are unchecked. No measured shift was compared for Nb. Measured with Sc alone, in other stacks: −0.05 V for a whole film of its oxide, with fixed charge taken out (Adachi et al., ECS Transactions 11(4), 157, 2007).", "limits": "There is no silicon channel, gate metal or fixed charge, and the layer was put at the interface by hand. The potentials have no explicit long-range electrostatics. PET-MAD's energies favour large dipoles more than r²SCAN's do, so it probably exaggerates differences between layers. The slab's free faces can set its gap. The melt's height is fixed by an assumed volume for each oxide, which the added thickness mostly repeats.", "note": "This is one small glass. Its step scatters from glass to glass by 0.6 to 1.2 V, depending on the layer, so only the mean of many is a prediction. A state's shares are as the DFT code divides it among the atoms, and another division would give other shares.", "zero_of_the_shifts": "The blank only adds HfO₂ to HfO₂, which should shift nothing, yet its vacuum step lies 0.26 ± 0.05 V from that of the stack with no layer, for an unknown cause. So the zero of these shifts is unsure by about that much, and those from the blank were mostly more negative than the measured ones. This layer's mean shift is negative from the blank and positive from the stack with no layer, so the calculation doesn't show which way it moves a threshold.", "threshold_shift_of_all_cells_V": {"mean": -0.1, "standard_error": 0.065, "cells": 128, "mean_from_the_stack_with_no_layer": 0.164}, "r2SCAN": {"vacuum_step_hafnia_less_silica_eV": 0.134, "slab_gap_eV": 3.187, "highest_filled_state_shares": {"O": 0.94, "Si": 0.0, "Hf": 0.03, "Nb": 0.0, "Sc": 0.02}, "lowest_empty_state_shares": {"O": 0.3, "Si": 0.02, "Hf": 0.0, "Nb": 0.54, "Sc": 0.14}, "threshold_shift_V": -1.964, "largest_force_left_eV_per_angstrom": 0.071, "dopants": {"Nb": {"effective_coordination_number": 3.95, "oxygen_bond_angstrom": 1.869, "share_of_its_oxygens_on_Si": 0.47, "share_of_its_oxygens_on_Hf": 0.29}, "Sc": {"effective_coordination_number": 4.19, "oxygen_bond_angstrom": 2.038, "share_of_its_oxygens_on_Si": 0.44, "share_of_its_oxygens_on_Hf": 0.56}}, "Si_O_Si_bridges": 40, "oxygens_on_one_Si": 16, "O_O_bonds": 0}, "structure_from_the_learned_potentials": {"cell_angstrom": [10.5, 10.5, 29.0], "elements": "O O Si O O Si O O O O Si Si O Si O O Si Si Si O Si O O O Si Si O O O O Si Si O O O O Si O O O O O Si O Si Si O Si O O O O Si O O O O O O O O Si O Si Si Si O O Si O O O O O Hf O O O O O O Hf Hf Hf Hf O Hf Hf O O O O O O O Hf O Hf O O O O O O Hf O Hf Hf O O Hf O Hf O O O O O Hf Hf Hf O O Hf O O O Hf O O O Hf Hf O O Hf O O O O Hf Hf O O O Nb O O Sc O Sc Nb O O O O O O O Sc O Sc Nb O Nb O O O", "tags": "100111001101111001110010100101000110100000010100001100010110011111110101211221212111122111112222212112211222112221221111111122221112212212112222111111111111111111111111", "positions_angstrom": [[10.388, 5.13, 11.017], [4.109, 6.675, 7.289], [1.584, 4.051, 7.812], [8.613, 8.374, 14.052], [7.689, 5.056, 10.953], [1.354, 5.622, 10.476], [2.352, 7.379, 5.536], [8.678, 5.124, 7.429], [3.032, 1.689, 10.013], [8.896, 3.358, 9.538], [1.629, 8.667, 6.256], [9.1, 4.137, 10.985], [4.69, 9.705, 14.206], [1.438, 8.686, 9.449], [8.986, 10.238, 12.049], [1.655, 8.47, 7.882], [7.398, 9.168, 8.345], [3.939, 6.322, 11.988], [8.045, 9.761, 13.354], [3.571, 1.363, 17.906], [3.836, 0.393, 6.114], [2.869, 3.189, 7.344], [3.247, 0.312, 12.208], [0.127, 3.354, 7.648], [0.726, 0.812, 15.517], [7.943, 5.652, 6.065], [7.91, 9.407, 5.245], [0.083, 9.453, 9.963], [6.96, 10.434, 7.425], [1.334, 7.182, 10.037], [5.672, 6.67, 7.709], [6.789, 10.482, 5.804], [5.194, 10.15, 5.564], [2.745, 9.613, 9.734], [8.774, 0.931, 18.21], [5.534, 3.272, 6.47], [9.17, 9.25, 10.755], [0.074, 8.82, 5.768], [6.182, 8.06, 8.404], [6.534, 6.389, 6.377], [7.602, 4.289, 5.193], [2.514, 9.981, 5.862], [3.943, 3.288, 6.114], [5.153, 0.106, 10.019], [9.007, 8.393, 5.971], [2.818, 1.779, 11.634], [3.984, 0.674, 7.719], [2.973, 6.073, 6.283], [8.116, 2.613, 7.096], [3.692, 1.853, 5.36], [0.124, 1.055, 13.968], [1.763, 4.517, 9.369], [9.042, 3.619, 7.944], [3.614, 4.779, 5.46], [7.008, 1.477, 5.16], [5.93, 3.794, 13.532], [8.846, 6.849, 5.418], [2.535, 5.643, 11.588], [5.951, 1.295, 16.993], [8.65, 8.45, 7.569], [5.913, 5.393, 8.677], [3.701, 0.371, 9.308], [5.202, 5.632, 11.2], [0.121, 2.401, 13.033], [5.115, 2.405, 13.257], [6.192, 4.78, 10.201], [8.87, 7.742, 11.157], [6.067, 3.171, 10.15], [7.038, 2.917, 5.93], [7.927, 9.833, 9.745], [1.665, 5.462, 7.034], [3.822, 2.838, 12.349], [0.43, 5.985, 23.834], [5.888, 1.237, 12.363], [2.496, 4.282, 19.682], [8.07, 7.726, 21.825], [5.35, 0.731, 22.02], [1.156, 4.06, 18.095], [8.115, 2.474, 23.78], [3.532, 9.539, 20.137], [0.425, 2.485, 23.839], [8.048, 7.665, 16.222], [2.728, 7.672, 19.702], [0.01, 5.8, 18.156], [5.198, 5.911, 18.353], [0.423, 9.488, 23.84], [6.822, 4.226, 23.407], [7.802, 7.67, 19.624], [4.025, 2.394, 20.188], [3.663, 7.269, 17.978], [6.685, 7.259, 17.588], [9.239, 7.648, 18.044], [8.07, 4.223, 21.822], [8.115, 9.471, 23.786], [5.35, 4.231, 22.017], [1.572, 7.736, 23.411], [0.1, 0.733, 22.023], [2.641, 0.855, 19.706], [2.82, 7.742, 21.824], [6.457, 4.207, 18.164], [1.31, 8.532, 18.522], [8.07, 0.722, 21.827], [5.35, 7.734, 22.019], [9.228, 2.539, 20.222], [5.234, 2.614, 18.47], [0.098, 7.735, 22.024], [4.234, 2.481, 22.306], [6.821, 7.726, 23.41], [3.7, 9.484, 16.466], [4.118, 7.94, 11.88], [1.57, 0.736, 23.414], [8.12, 5.97, 23.78], [9.486, 2.48, 22.308], [3.945, 4.209, 18.325], [5.674, 2.479, 23.834], [2.866, 9.487, 23.784], [10.293, 1.763, 16.452], [1.464, 2.55, 20.043], [7.867, 4.239, 19.68], [10.064, 9.651, 18.026], [10.457, 2.451, 18.564], [2.305, 1.205, 15.488], [8.626, 5.288, 13.42], [7.698, 0.533, 19.842], [2.821, 4.234, 21.821], [2.871, 5.986, 23.775], [2.868, 2.489, 23.783], [9.488, 5.98, 22.308], [1.405, 6.04, 19.685], [4.064, 6.031, 13.588], [3.982, 6.001, 20.184], [9.484, 9.482, 22.312], [6.819, 0.726, 23.411], [6.683, 2.29, 19.813], [5.677, 5.979, 23.831], [4.238, 5.982, 22.302], [6.628, 6.04, 19.878], [0.1, 4.23, 22.023], [7.735, 0.428, 14.365], [9.272, 9.478, 20.054], [1.575, 4.233, 23.409], [4.233, 9.483, 22.31], [5.672, 9.479, 23.838], [2.821, 0.74, 21.828], [0.888, 0.567, 18.712], [4.048, 0.694, 16.133], [9.187, 4.134, 18.171], [0.285, 3.631, 14.104], [2.151, 8.117, 16.739], [9.18, 5.95, 20.088], [6.59, 1.33, 10.514], [9.23, 4.428, 14.92], [1.085, 6.536, 16.675], [1.305, 2.232, 11.944], [6.697, 9.368, 19.658], [4.736, 1.835, 14.685], [4.94, 5.276, 16.243], [6.732, 9.089, 12.514], [6.732, 6.721, 14.599], [7.901, 7.0, 12.697], [9.315, 2.9, 12.066], [7.914, 1.131, 16.207], [5.493, 5.346, 14.586], [0.676, 9.767, 16.127], [4.788, 9.672, 12.491], [8.443, 9.568, 16.609], [8.048, 3.167, 15.408], [9.124, 5.888, 16.114]]}, "structure_after_r2SCAN": {"cell_angstrom": [10.5, 10.5, 29.0], "elements": "O O Si O O Si O O O O Si Si O Si O O Si Si Si O Si O O O Si Si O O O O Si Si O O O O Si O O O O O Si O Si Si O Si O O O O Si O O O O O O O O Si O Si Si Si O O Si O O O O O Hf O O O O O O Hf Hf Hf Hf O Hf Hf O O O O O O O Hf O Hf O O O O O O Hf O Hf Hf O O Hf O Hf O O O O O Hf Hf Hf O O Hf O O O Hf O O O Hf Hf O O Hf O O O O Hf Hf O O O Nb O O Sc O Sc Nb O O O O O O O Sc O Sc Nb O Nb O O O", "tags": "100111001101111001110010100101000110100000010100001100010110011111110101211221212111122111112222212112211222112221221111111122221112212212112222111111111111111111111111", "positions_angstrom": [[10.354, 5.158, 10.965], [4.109, 6.675, 7.289], [1.584, 4.051, 7.812], [8.57, 8.449, 13.922], [7.655, 5.102, 10.907], [1.32, 5.65, 10.446], [2.352, 7.379, 5.536], [8.678, 5.124, 7.429], [2.987, 1.697, 9.94], [8.868, 3.383, 9.528], [1.629, 8.667, 6.256], [9.058, 4.182, 10.971], [4.745, 9.813, 14.105], [1.434, 8.709, 9.441], [8.977, 10.313, 11.96], [1.655, 8.47, 7.882], [7.398, 9.168, 8.345], [3.904, 6.377, 11.936], [8.001, 9.83, 13.23], [3.462, 1.367, 17.714], [3.836, 0.393, 6.114], [2.869, 3.189, 7.344], [3.203, 0.367, 12.156], [0.127, 3.354, 7.648], [0.642, 0.847, 15.371], [7.943, 5.652, 6.065], [7.91, 9.407, 5.245], [0.106, 9.528, 9.926], [6.96, 10.434, 7.425], [1.275, 7.209, 10.007], [5.672, 6.67, 7.709], [6.789, 10.482, 5.804], [5.194, 10.15, 5.564], [2.761, 9.604, 9.717], [8.651, 1.015, 18.023], [5.534, 3.272, 6.47], [9.187, 9.305, 10.699], [0.074, 8.82, 5.768], [6.182, 8.06, 8.404], [6.534, 6.389, 6.377], [7.602, 4.289, 5.193], [2.514, 9.981, 5.862], [3.943, 3.288, 6.114], [5.144, 0.118, 10.021], [9.007, 8.393, 5.971], [2.771, 1.823, 11.559], [3.984, 0.674, 7.719], [2.973, 6.073, 6.283], [8.116, 2.613, 7.096], [3.692, 1.853, 5.36], [0.058, 1.074, 13.822], [1.757, 4.536, 9.356], [9.042, 3.619, 7.944], [3.614, 4.779, 5.46], [7.008, 1.477, 5.16], [5.915, 3.849, 13.361], [8.846, 6.849, 5.418], [2.499, 5.699, 11.545], [5.855, 1.324, 16.842], [8.65, 8.45, 7.569], [5.913, 5.393, 8.677], [3.697, 0.376, 9.304], [5.157, 5.658, 11.159], [0.084, 2.445, 12.944], [5.056, 2.483, 13.149], [6.159, 4.789, 10.198], [8.891, 7.793, 11.072], [6.066, 3.181, 10.133], [7.038, 2.917, 5.93], [7.939, 9.875, 9.701], [1.665, 5.462, 7.034], [3.776, 2.91, 12.217], [0.242, 6.046, 23.63], [5.832, 1.296, 12.293], [2.353, 4.331, 19.475], [7.882, 7.787, 21.621], [5.162, 0.792, 21.816], [1.014, 4.127, 17.898], [7.926, 2.535, 23.575], [3.365, 9.594, 19.929], [0.237, 2.546, 23.635], [7.904, 7.738, 16.075], [2.57, 7.728, 19.504], [-0.126, 5.87, 17.99], [5.046, 5.975, 18.182], [0.235, 9.548, 23.636], [6.634, 4.286, 23.202], [7.631, 7.738, 19.438], [3.855, 2.475, 19.972], [3.497, 7.32, 17.772], [6.526, 7.339, 17.415], [9.088, 7.707, 17.86], [7.882, 4.284, 21.617], [7.926, 9.532, 23.581], [5.161, 4.291, 21.812], [1.384, 7.797, 23.207], [-0.088, 0.794, 21.819], [2.5, 0.911, 19.511], [2.632, 7.803, 21.62], [6.314, 4.271, 17.991], [1.134, 8.545, 18.323], [7.882, 0.783, 21.623], [5.161, 7.795, 21.814], [9.061, 2.605, 20.014], [5.09, 2.678, 18.27], [-0.09, 7.796, 21.82], [4.046, 2.542, 22.102], [6.633, 7.787, 23.205], [3.544, 9.498, 16.228], [4.09, 7.985, 11.794], [1.382, 0.796, 23.21], [7.931, 6.031, 23.576], [9.297, 2.541, 22.104], [3.796, 4.27, 18.102], [5.485, 2.54, 23.63], [2.678, 9.548, 23.58], [10.221, 1.83, 16.28], [1.311, 2.604, 19.836], [7.724, 4.299, 19.481], [9.924, 9.703, 17.863], [10.323, 2.512, 18.379], [2.221, 1.233, 15.314], [8.683, 5.32, 13.293], [7.536, 0.603, 19.638], [2.633, 4.294, 21.616], [2.683, 6.046, 23.571], [2.68, 2.55, 23.578], [9.299, 6.04, 22.103], [1.257, 6.093, 19.498], [3.999, 6.082, 13.531], [3.82, 6.057, 19.976], [9.295, 9.543, 22.107], [6.631, 0.786, 23.207], [6.514, 2.346, 19.622], [5.489, 6.04, 23.626], [4.05, 6.043, 22.098], [6.466, 6.109, 19.699], [-0.089, 4.291, 21.818], [7.661, 0.509, 14.209], [9.104, 9.545, 19.853], [1.387, 4.294, 23.205], [4.045, 9.544, 22.105], [5.484, 9.54, 23.633], [2.632, 0.8, 21.623], [0.756, 0.608, 18.527], [3.956, 0.704, 15.955], [9.049, 4.195, 17.96], [0.277, 3.666, 14.003], [1.988, 8.142, 16.536], [9.018, 6.012, 19.883], [6.611, 1.351, 10.506], [9.216, 4.466, 14.844], [0.916, 6.561, 16.448], [1.257, 2.288, 11.836], [6.541, 9.437, 19.457], [4.638, 1.961, 14.582], [4.906, 5.329, 16.087], [6.706, 9.192, 12.35], [6.679, 6.791, 14.394], [7.934, 7.019, 12.614], [9.256, 2.922, 12.011], [7.798, 1.19, 16.065], [5.471, 5.385, 14.443], [0.548, 9.81, 15.963], [4.769, 9.732, 12.382], [8.305, 9.642, 16.452], [7.984, 3.237, 15.242], [8.939, 5.957, 15.956]]}, "run_times": ["melt and quench of 2 cells with the learned potential PET-MAD, 64 runs (168 atoms): 2,104 to 5,550 s each on 4 vCPUs (AMD EPYC, Intel Xeon).", "r²SCAN relaxation, 128 runs (168 atoms): 101 to 1,248 s each on 16 vCPUs (AMD EPYC, Intel Xeon).", "HSE06 single point, 4 runs (168 atoms): 422 to 907 s each on 16 vCPUs (AMD EPYC, Intel Xeon)."]}